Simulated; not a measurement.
{"formula": "ScSb", "space_group": "Pm-3m", "property": "plasma frequency and Fermi velocity", "method": {"name": "r²SCAN", "program": "The DFT code and BoltzTraP2 26.3.1", "known_error": "In our tests on 28 metals, its plasma frequencies missed the measured ones by 13% in the median and were mostly too high, most of all in the magnets Fe and FeSn, at 1.7 and 2.6 times the measured."}, "notes": ["BoltzTraP2 interpolated the bands from 2470 irreducible k-points. The sums over the Fermi surface are at 300 K, without spin–orbit coupling. The plasma frequency is Drude's, unscreened. All electrons are taken to have one mean free path λ, which isn't calculated. Correlations that make electrons heavier are left out."], "structure": {"cell": {"a": 3.62}, "sites": [["Sc", "1a", 0, 0, 0], ["Sb", "1b", 0.5, 0.5, 0.5]], "relaxed_in": "r²SCAN", "starting_structure": "a calculated one from the Open Quantum Materials Database"}, "values": {"plasma_frequency_eV": 4.14, "rms_fermi_velocity_1e5_m_per_s": 4.7, "resistivity_times_mean_free_path_1e-16_ohm_m2": 15.2}, "ground_state": {"method": "r²SCAN", "program": "dft", "energy_above_hull_meV_per_atom": 452, "magnetic_order": "none"}, "notes_on_the_results": {"notes": ["On their own k-mesh, these sums have 0.70 states per eV and atom at the Fermi level.", "The remaining notes are on the crystal's structure and ground state.", "The crystal lies 452 meV per atom above another structure of this formula, a measured one (COD 1527139) in space group Fm-3m."]}, "run_times": {"this_property": ["r²SCAN single point with band energies, 9 runs (2 atoms, 11×11×11 k-mesh): from 5 s (bands at 70 k-points) to 17 s (bands at 2,470 k-points) on 4 vCPUs (AMD EPYC), summing to 79 s.", "BoltzTraP2, band interpolation and Boltzmann transport, 5 runs (2 atoms, 4 bands): from 9 s (168 irreducible k-points) to 82 s (2,470 irreducible k-points) on 4 vCPUs (Intel Xeon), summing to 2.2 min.", "Together these used 14 vCPU-minutes."]}}